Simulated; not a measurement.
{"formula": "CaIn2As", "space_group": "Amm2", "property": "plasma frequency and Fermi velocity", "method": {"name": "r²SCAN+rVV10", "program": "The DFT code and BoltzTraP2 26.3.1", "known_error": "In our tests on 28 metals, its plasma frequencies missed the measured ones by 13% in the median and were mostly too high, most of all in the magnets Fe and FeSn, at 1.7 and 2.6 times the measured."}, "notes": ["BoltzTraP2 interpolated the bands from 316 irreducible k-points. The sums over the Fermi surface are at 300 K, without spin–orbit coupling. The plasma frequency is Drude's, unscreened. All electrons are taken to have one mean free path λ, which isn't calculated. Correlations that make electrons heavier are left out."], "values": {"plasma_frequency_eV": 4.92, "rms_fermi_velocity_1e5_m_per_s": 8.2, "resistivity_times_mean_free_path_1e-16_ohm_m2": 18.0, "lowest_plasma_frequency_eV": 3.39, "highest_plasma_frequency_eV": 5.72, "resistivity_times_mean_free_path_along_best_axis_1e-16_ohm_m2": 14.7, "resistivity_times_mean_free_path_along_worst_axis_1e-16_ohm_m2": 30.1}, "structure": {"cell": {"a": 3.936, "b": 4.387, "c": 11.919}, "sites": [["Ca", "2a", 0, 0, 0], ["In", "2a", 0, 0, 0.2772], ["In", "2b", 0.5, 0, 0.6918], ["As", "2b", 0.5, 0, 0.457]], "relaxed_in": "r²SCAN+rVV10", "starting_structure": "a calculated one from the Alexandria database"}, "ground_state": {"method": "r²SCAN+rVV10", "program": "dft", "energy_above_hull_meV_per_atom": 113, "magnetic_order": "none"}, "notes_on_the_results": {"notes": ["The plasma frequency is 5.72 eV along a, 5.33 along b and 3.39 along c, with a root mean square of 4.92. On their own k-mesh, these sums have 0.35 states per eV and atom at the Fermi level.", "The resistivity times λ is 14.7 × 10⁻¹⁶ Ω m² along a, 15.2 along b and 30.1 along c, with a harmonic mean of 18.0."]}, "run_times": {"this_property": ["r²SCAN+rVV10 single point with band energies (4 atoms, 448 k-points, bands at 136 k-points): 18 s on 4 vCPUs (Intel Xeon).", "r²SCAN+rVV10 single point with band energies, 2 runs (4 atoms, 448 k-points): 13 s (bands at 316 k-points) and 15 s (bands at 320 k-points) on 16 vCPUs (Intel Xeon).", "BoltzTraP2, band interpolation and Boltzmann transport, 2 runs (4 atoms, 3 bands): 8 s (316 irreducible k-points) and 10 s (136 irreducible k-points) on 4 vCPUs (AMD EPYC).", "Together these used 9.9 vCPU-minutes."]}}